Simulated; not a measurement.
{"formula": "CrO", "space_group": "Cccm", "property": "orbital make-up of the electronic states", "method": {"name": "r²SCAN+U (U = 1 eV on Cr), with Löwdin's projections of the states", "program": "our DFT code", "known_error": "In our tests on eleven compounds of Cr to Ni, VASP's U, which acts on other orbitals than our DFT code's, gave the d states 1 to 9 points more of the valence edge, in one made the lowest empty state another band's, and moved the d states' centre up by up to 0.4 eV and the anion's p down by up to 0.6 in the five where those were compared, while another choice of orbitals often changes a share by 10 to 60% of itself."}, "notes": ["Our DFT code projects the states on free atoms' orbitals, made orthogonal by Löwdin's method, and our own script averages over energy, so counts and shares are approximate.", "A shell's centre is the mean energy of the middle 80% of its filled states, over all its element's atoms, and its marks are the means around their 10% and 90% points. Its count includes its share of the bonds, so a formally empty shell has one too.", "What a shell has below the lowest energy that is counted, as in the 2s bands of N, O and F, is left out, so its count can be short.", "Energies are from the valence-band top, and states are counted down to −12 eV. A shell may have gaps between its marks, so its centre is a mean and needn't be a level. Weight in a distant band can pull a mark far out, and the centre too.", "The U lowers the filled states of the shell that it acts on and raises the empty ones, so these figures depend on its size.", "The shares of the highest filled and the lowest empty state are means over any states that are degenerate with them. Those within 0.3 eV can differ, since a flatter band nearby can outweigh that state.", "The rest of the states lies in shells that aren't named, such as most elements' outer s, or in no orbital, as between the atoms. Most metals' empty p shells aren't projected on, so their neighbours' counts and shares take in part of that weight.", "The remaining notes are on the crystal's structure and ground state.", "In our tests on oxides, the gap in r²SCAN with a U missed measured ones by 0.5 eV on average, and was about as often too wide as too narrow.", "r²SCAN+U can choose the wrong magnetic order, or give one to a crystal that really has none."], "caution": "The crystal's structure or ground state is in some doubt; see the notes after the results.", "values": {"filled_shells": {"Cr 3d": {"electrons_per_atom": 4.4, "centre_eV": -1.78, "lower_mark_eV": -5.4, "upper_mark_eV": -0.6}, "O 2p": {"electrons_per_atom": 5.1, "centre_eV": -4.64, "lower_mark_eV": -6.2, "upper_mark_eV": -2.1}}, "shares_within_0.3_eV_of_the_valence_band_top_percent": {"Cr 3d": 69, "O 2p": 26, "the rest": 5}, "shares_within_0.3_eV_of_the_conduction_band_bottom_percent": {"Cr 3d": 60, "O 2p": 4, "the rest": 36}, "shares_of_the_highest_filled_state_percent": {"Cr 3d": 65, "O 2p": 30, "the rest": 5}, "shares_of_the_lowest_empty_state_percent": {"Cr 3d": 55, "O 2p": 8, "the rest": 38}}, "structure": {"cell": {"a": 4.144, "b": 4.237, "c": 5.355}, "sites": [["Cr", "4e", 0.25, 0.25, 0], ["O", "4a", 0, 0, 0.25]], "relaxed_in": "r²SCAN+U (U = 1 eV on Cr)", "starting_structure": "a calculated one from the Materials Project"}, "ground_state": {"method": "r²SCAN+U", "program": "our DFT code", "energy_above_hull_meV_per_atom": 79, "magnetic_order": "antiferromagnetic"}, "notes_on_the_results": {"notes": ["The remaining notes are on the crystal's structure and ground state.", "The crystal's relaxation began in space group C2/c with 4 atoms in the primitive cell, and ended within 0.03 Å of the higher symmetry of space group Cccm.", "The lowest calculated mixture of competing phases rests on the fitted energy of Cr, with which that metal's compounds are usually off by 0.1 eV for each of its atoms, and seldom by over 0.3. Alloys and other metal-rich compounds of Cr are left out in r²SCAN+U, and one of them might lower the mixture.", "In rougher runs, whose k-points may differ, another magnetic order has nearly the lowest one's energy, and a gap in r²SCAN+U that is about 0.5 eV wider.", "The electrons with a U may settle in several states, and this is the lowest that a search found in this cell."]}, "run_times": {"this_property": ["Our DFT code, r²SCAN+U single point with density of states (8 atoms, 180 k-points, 2,002-point k-mesh for the density of states, spin-polarised): 28 s on 16 vCPUs (AMD EPYC)."]}}